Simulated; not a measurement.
{"formula": "KNa2YSi6O15", "space_group": "Imma", "property": "point defect", "of": {"defect": "interstitial H"}, "method": {"name": "r²SCAN supercell at one k-point, searched from several starting structures in PBEsol, corrected for its size, and set against HSE06's band edges", "program": "VASP 6.6.1, with our DFT code for the band edges and the permittivity, and pydefect 0.10.1 for the correction", "known_error": "Hydrogen's levels were 0.07 eV from measured ones on average in eight semiconductors, though in wide gaps it came out deep where a shallow state is also seen; formation energies were 0.5 eV off for Schottky and Frenkel pairs, nearly all in halides, and a like calculation of neutral oxygen vacancies was 0.8 eV off."}, "notes": ["Charges from +1 to −1 were calculated, in a supercell of 100 atoms whose images lie 10.1 Å apart. There, at one mean-value k-point, away from Γ, VASP relaxed eleven defect structures with PBEsol, and then, with r²SCAN, the best at each charge that the defect held. A relaxation stops, often at its first step in the second functional, once it is predicted to gain under 4 meV more in the first or 8 meV in the second, and that gain is counted. One that runs out of steps may have up to 50 meV left. The size correction (after Kumagai and Oba) uses a static permittivity of 5.8 to 7.6 by axis.", "Only its likeliest places were calculated, so a lower one may have been missed. Only the nearest neighbours are listed, so longer bonds may be left out. HSE06 often makes so wide a gap too narrow, by a few tenths of an eV or, in the widest, by over 2 eV, so levels may lie further from one edge or both than is given, and one just inside the true gap may be missed. The edges' error also passes into the formation energies of charged states, and of those with a shallow or localised carrier.", "The remaining notes are on the crystal's structure and ground state.", "The gap in r²SCAN is typically 20 to 30% too narrow, by our tests."], "values": {"host_band_gap_eV": 6.71, "stable_charges": [1, -1], "transition_levels": [{"charges": "+1/-1", "above_valence_band_eV": 4.54, "below_conduction_band_eV": 2.17}], "formation_energy_with_fermi_level_at_valence_band_top_eV": {"+1": -2.09, "0": 3.23, "-1": 6.98}, "formation_energy_with_fermi_level_in_mid_gap_eV": 1.27, "growth_for_these_energies": {"favours_the_defect": "most", "chemical_potentials_from_elements_at_0_K_eV": {"H": -0.71}, "in_equilibrium_with": ["H₂ gas at 1000 K and 1 bar"]}}, "structure": {"cell": {"a": 8.567, "b": 14.973, "c": 10.611}, "sites": [["K", "4e", 0, 0.25, 0.1803], ["Na", "8g", 0.25, 0.508, 0.25], ["Y", "4a", 0, 0, 0], ["Si", "8h", 0, 0.15, 0.7154], ["Si", "16j", 0.1722, 0.1456, 0.4686], ["O", "4e", 0, 0.25, 0.7749], ["O", "8h", 0, 0.0724, 0.8163], ["O", "8h", 0, 0.1202, 0.408], ["O", "8i", 0.2043, 0.25, 0.429], ["O", "16j", 0.1526, 0.1391, 0.6218], ["O", "16j", 0.1906, 0.0862, 0.0847]], "relaxed_in": "r²SCAN", "starting_structure": "a calculated one from the Materials Project"}, "ground_state": {"method": "r²SCAN", "program": "our DFT code", "energy_above_hull_meV_per_atom": 0, "magnetic_order": "none"}, "notes_on_the_results": {"notes": ["Aligned by the mean electrostatic potential, HSE06's valence-band top lies 0.84 eV below r²SCAN's, and its conduction-band bottom 0.28 eV above r²SCAN's, whose gap is 5.60 eV with the supercell's settings. Unless it is said below, a deep level stays put while those edges move, so its depth changes by that edge's shift.", "The level (+1/−1) takes more than one electron at once (negative U), and there the charge 0 lies 0.78 eV higher.", "At a charge of +1, it has 1 O at 1.12 Å. At a charge of −1, it has 1 Si at 1.57 Å.", "H₂ is taken as no richer than at 1000 K and 1 bar, and all else is at 0 K. Steam and hydrogen's other gaseous compounds are counted only as solids at 0 K, so in a crystal that hydrogen reduces easily the true formation energy is higher. With the Fermi level less than 2.09 eV above the valence-band top its energy is below zero, so it would form until it had pushed the Fermi level back."]}, "run_times": {"this_property": ["Our DFT code, r²SCAN single point (50 atoms, 16 k-points): 23 s on 4 vCPUs (AMD EPYC).", "Our DFT code, HSE06 single point with band energies (50 atoms, 16 k-points, bands at 2 k-points): 3.1 min on 32 vCPUs (AMD EPYC).", "Our DFT code, r²SCAN single point with band energies (50 atoms, 36 k-points, bands at 4 k-points): 26 s on 16 vCPUs (AMD EPYC).", "Our DFT code, r²SCAN DFPT Γ-point phonons, permittivity and Born charges with their ground state (50 atoms, 16 k-points, further k-points of its own for the field's response): 2.2 min on 16 vCPUs (AMD EPYC).", "pydefect, finite-size charge corrections, 11 runs: 3 s each on 4 vCPUs (AMD EPYC), summing to 33 s.", "Its runs, timed or not, include those on the perfect crystal, and any on an element, but not those behind its hull of competing phases."]}}